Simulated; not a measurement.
{"formula": "CuAuS4", "space_group": "P2_1/m", "property": "band gap", "method": {"name": "HSE06, without phonons or spin–orbit coupling, but for the values that name the coupling", "program": "dft", "known_error": "In our tests on 80 compounds of Cu or Ag, HSE06 missed the measured gap by 0.35 eV on average, and was usually too narrow."}, "notes": ["HSE06's band edges were sought on its k-mesh, at points where the ground state's bands lie at or near their edges, and where its own levels pointed to a narrower gap. So a place that symmetry doesn't fix is usually taken from those bands, and is only rough.", "The change that spin–orbit coupling makes to the gap is from HSE06 made self-consistent with it.", "Coordinates of k are in the reciprocal axes of the conventional cell."], "values": {"band_gap_eV": 1.19, "gap_type": "indirect", "valence_top_at": "near k = (0.47, 0, 0.24)", "conduction_bottom_at": "Γ", "least_direct_gap_eV": 1.73, "least_direct_gap_at": "near k = (0.25, 0.2, 0.13)", "band_gap_with_spin_orbit_eV": 1.23, "least_direct_gap_with_spin_orbit_eV": 1.77}, "structure": {"cell": {"a": 4.468, "b": 6.904, "c": 7.633, "beta": 94.31}, "sites": [["Cu", "2e", 0.4537, 0.25, 0.3418], ["Au", "2a", 0, 0, 0], ["S", "2e", 0.5873, 0.25, 0.6403], ["S", "2e", 0.6706, 0.25, 0.0782], ["S", "4f", 0.1287, 0.512, 0.3081]], "relaxed_in": "r²SCAN", "starting_structure": "a calculated one from the Open Quantum Materials Database"}, "ground_state": {"method": "r²SCAN", "program": "dft", "energy_above_hull_meV_per_atom": 37, "band_gap_eV": 0.61, "band_gap_with_spin_orbit_eV": 0.63, "magnetic_order": "none"}, "run_times": {"this_property": ["HSE06 single point with band energies, 2 runs (12 atoms): 13 s (16 k-points, bands at 3 k-points) and 30 s (72 k-points, bands at 11 k-points) on 16 vCPUs (AMD EPYC).", "HSE06+SOC single point with band energies (12 atoms, 16 k-points, bands at 3 k-points): 48 s on 16 vCPUs (AMD EPYC).", "Together these used 24 vCPU-minutes."]}}